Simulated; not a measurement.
{"formula": "SrCaSn2O6", "space_group": "Pmn2_1", "property": "spin–orbit splittings at the band edges", "method": {"name": "r²SCAN with spin–orbit coupling", "program": "dft", "known_error": "In our tests on 11 semiconductors with no atom heavier than tellurium, r²SCAN's split-off energies were typically 5% under the measured ones (in Carrier and Wei, arXiv:cond-mat/0403409), while its gaps are usually too narrow, and its spin splittings have had only one test against measurement (Sakano et al., arXiv:1205.3005)."}, "notes": ["The bands, and so the gap, were made self-consistent with spin–orbit coupling, with no atom moved.", "Coordinates of k are in the reciprocal axes of the conventional cell.", "The remaining notes are on the crystal's structure and ground state.", "The gap in r²SCAN is typically 20 to 30% too narrow, by our tests."], "values": {"r²SCAN_gap_without_the_coupling_eV": 2.91, "r²SCAN_gap_with_the_coupling_eV": 2.91, "valence_top_at": "near k = (0, 0.5, 0.46)", "conduction_bottom_at": "Γ", "valence_spin_splitting_meV": 0, "conduction_spin_splitting_meV": 0, "conduction_spin_splitting_coefficient_α_eV_Å": "under 0.05"}, "structure": {"cell": {"a": 7.989, "b": 5.718, "c": 5.622}, "sites": [["Sr", "2a", 0, 0.218, 0], ["Ca", "2a", 0, 0.698, 0.4785], ["Sn", "4b", 0.2493, 0.7526, 0.9925], ["O", "2a", 0, 0.2821, 0.5675], ["O", "2a", 0, 0.7719, 0.8938], ["O", "4b", 0.2009, 0.9524, 0.2926], ["O", "4b", 0.2068, 0.4676, 0.2087]], "relaxed_in": "r²SCAN", "starting_structure": "a calculated one from the Open Quantum Materials Database"}, "ground_state": {"method": "r²SCAN", "program": "dft", "energy_above_hull_meV_per_atom": 10, "magnetic_order": "none"}, "notes_on_the_results": {"notes": ["Without the coupling, neither edge is a threefold level that lies clear of the other bands, so no split-off energy is given.", "Spins at the valence edge: the band's two branches lie within 1 meV of each other. The edge lies 0.047 Å⁻¹ from the zone-boundary point k = (0, 0.5, 0.5), where time reversal makes them meet, and 6.0 meV higher than the band there. That is more than the splitting, so the edge has been moved by something else, and no linear coefficient describes it.", "Spins at the conduction edge: the band's two branches lie within 1 meV of each other. Near Γ they have no splitting that is linear in k, or one with a coefficient under 0.05 eV Å."]}, "run_times": {"this_property": ["r²SCAN+SOC single point with band energies (20 atoms, 36 k-points, with a search for the band edges over many further k-points): 82 s on 16 vCPUs (AMD EPYC)."]}}